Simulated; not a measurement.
{"formula": "TiNb2Al2", "space_group": "P4/mbm", "property": "relaxed structure and formation energy", "method": {"name": "r²SCAN", "program": "dft", "known_error": "On alloys and other crystals with few anions or none in our tests, it missed measured formation enthalpies by 0.05 eV per atom and volumes by 1.5% on average. Its competing phases and elements may have used any of our builds. Put on one zero, their energies agreed within 0.13 meV per atom in nine of ten, but about one magnetic run in fifty ended in another state."}, "notes": ["A learned potential took the relaxation's first steps, and DFT finished it. No distortion of lower symmetry was looked for, except any that an order of spins or orbitals brings, so the crystal may be unstable against one.", "The hull is built from a list of measured and predicted phases of these elements, in the same method. Most of those were relaxed by a learned potential and then loosely by DFT, which in a few left the potential's cell as it was.", "In our tests the cohesive energies of 22 transition metals missed by 0.4 eV per atom on average, and a compound carries its elements' errors in proportion.", "The states at the Fermi level are averaged over about 0.1 eV.", "The formation energy is relative to ω-Ti (lower in r²SCAN than its usual form), bcc Nb and fcc Al.", "Our list of phases has no other structure of this formula, so none was compared."], "values": {"formation_energy_eV_per_atom": -0.323, "energy_above_hull_meV_per_atom": 65, "cohesive_energy_eV_per_atom": 5.27, "band_gap_eV": 0.0, "states_at_fermi_level_per_eV_per_atom": 0.69, "unenhanced_sommerfeld_coefficient_mJ_per_K2_per_mol_of_atoms": 1.64, "density_g_per_cm3": 5.62, "volume_Å3_per_atom": 17.0, "magnetic_order": "none", "dimensions_of_bonding": 3, "is_polar": false, "nearest_neighbours_Å": {"Al–Al": 2.5, "Nb–Al": 2.63, "Ti–Al": 2.77}, "neighbours": {"Ti": "4 Al at 2.77 Å, 8 Nb at 3.12 Å and 2 Ti at 3.46 Å", "Nb": "6 Al (2 at 2.63 and 4 at 2.74 Å), 4 Ti at 3.12 Å and 3 Nb (1 at 3.44 and 2 at 3.46 Å)", "Al": "1 Al at 2.50 Å, 6 Nb (2 at 2.63 and 4 at 2.74 Å) and 2 Ti at 2.77 Å"}, "lowest_mixture_of_other_formulas": [{"formula": "TiNbAl2", "space_group": "P4/mmm", "share_of_atoms": 0.4, "formation_energy_eV_per_atom": -0.428, "structure_is_from": "Alexandria"}, {"formula": "Nb2Al", "space_group": "P4_2/mnm", "share_of_atoms": 0.3, "formation_energy_eV_per_atom": -0.349, "structure_is_from": "the Materials Project"}, {"formula": "TiNbAl", "space_group": "P6_3/mmc", "share_of_atoms": 0.3, "formation_energy_eV_per_atom": -0.377, "structure_is_by_analogy": true}], "energy_above_that_mixture_meV_per_atom": 65}, "structure": {"cell": {"a": 7.009, "c": 3.461}, "sites": [["Ti", "2a", 0, 0, 0], ["Nb", "4h", 0.1733, 0.6733, 0.5], ["Al", "4g", 0.3737, 0.8737, 0]], "relaxed_in": "r²SCAN", "before_relaxation": {"source": "a calculated one from the Alexandria database", "space_group": "P4/mbm", "cell": {"a": 7.016, "c": 3.483}, "sites": [["Ti", "2a", 0, 0, 0], ["Nb", "4h", 0.1734, 0.6734, 0.5], ["Al", "4g", 0.3736, 0.8736, 0]]}}, "notes_on_the_results": {"notes": ["No lower state came from starting with parallel or opposed spins."]}, "run_times": {"relaxation_and_ground_state": ["The learned potential PET-MAD, first guess at the structure, which DFT may not use (10 atoms): 12 s on 4 vCPUs (Intel Xeon).", "r²SCAN single point, 10 runs: from 4 s (10 atoms, 180 k-points, light settings) to 15 s (20 atoms, 96 k-points, spin-polarised, light settings) on 4 vCPUs (AMD EPYC), summing to 80 s.", "r²SCAN single point, 2 runs (20 atoms, spin-polarised, light settings): 9 s (90 k-points) and 11 s (96 k-points) on 16 vCPUs (AMD EPYC).", "r²SCAN relaxation (10 atoms, 216 k-points, 5 steps): 9 s on 4 vCPUs (AMD EPYC).", "r²SCAN single point with band energies (10 atoms, 252 k-points, bands at 148 k-points): 6 s on 16 vCPUs (AMD EPYC).", "Together these used 14 vCPU-minutes."]}}